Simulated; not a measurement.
{"step": "CpH* → (Cp)* + H*", "abbreviations": {"CpH": "cyclopentadiene, C5H6", "Cp": "cyclopentadienyl, C5H5"}, "face": "β-Mo₂N(001)", "about": "Part of a network of reactions for the thermal atomic layer deposition of Mo2N on itself. The slab was cut from the crystal at rev-vdW-DF2's lattice (a = 4.244, c = 7.987 Å), and is 10.3 Å thick, with its lowest 67% of atoms held and Mo and N outermost. In rev-vdW-DF2 it had the lowest surface energy of 12 endings with the film's own formula, of 8 low-index faces that aren't polar, each in its smallest cell. In rev-vdW-DF2's tests of this slab with Cl, CO and an adatom, a finer k-mesh than the energies' moved an energy of adsorption by up to 0.03 eV (1.3%), a wider cell (where the site was the same) by 0.01 eV (0.4%), and more held layers by 0.01 eV (0.6%), where the percentages are of those energies' mean size. In rev-vdW-DF2 3.5% of the bulk crystal's phonon modes are imaginary, down to 125i cm⁻¹, so it may distort, though this slab didn't. By that functional's static energies this ending would take up more N wherever the film is stable, so a lone fragment here binds to a face that would probably be partly covered. Vibrations are taken on a rigid slab, so by the reduced mass the stretch of a bond to one of its N, other than H's, can be a quarter or more too low. The film is taken to be this form of the crystal, though it may grow in another, or be amorphous.", "method": "Plane-wave PAW DFT in our DFT code. rev-vdW-DF2 made the structures and vibrations, from starts that learned potentials proposed, and r²SCAN+rVV10, optB88-vdW and RPBE are single points on those structures. optB88-vdW is close kin to rev-vdW-DF2, so their agreement shows little, and RPBE has no dispersion, so it binds large fragments too weakly. A star marks what is adsorbed. Each fragment is alone in its cell on a clean face, where a film that grows is crowded and rough. Energies are electronic, with no zero-point energy unless they say so. The slab is Mo72N36, with its lowest 72 atoms held, in a cell of 1.08 nm² by 27.5 Å, with a dipole correction. Its k-mesh is 2×2 shifted for structures and 3×3 shifted for energies, which are extrapolated from a Gaussian smearing of 0.2 eV. Each energy had a search for lower electronic states. rev-vdW-DF2's also tested for a magnet, and the other methods have spin only where it found one. Wavenumbers are with the slab held still, so by the reduced mass the stretch of a bond to one of its atoms is too low, by up to about half where that atom is much the lighter. Reactants and products are each at their lowest found, and apart, from runs that aren't among those timed here. Free molecules and solids were relaxed in rev-vdW-DF2 too, in cells and meshes of their own, and each method has one cutoff for them and the slab. Atoms count as bonded within 1.22 times the sum of their covalent radii plus 0.1 Å, and hollows of different stacking aren't told apart.", "search": "The learned potential PET-MAD began 18 scans and 40 guesses with the bonds half made, and refined the lowest, which it also tried at 24 other places. Another learned potential climbed from 32 copies of the lowest tops. DFT tried 3 of the lowest paths, and a lower one may exist. Moves between sites and conformers are taken to be faster than the step. One calculator jumped between all these structures, which is the likely cause of any warning on its trajectory's energy.", "known_errors": ["Against 15 barriers of small molecules on Ru, Rh, Ir and NiAl, derived from measurements (three are those of functionals that match molecular beams, one of them RPBE), the mean absolute error was 0.41 eV (46% of the mean size) in rev-vdW-DF2, 0.50 (55%) in r²SCAN+rVV10, 0.35 (39%) in optB88-vdW and 0.16 (18%) in RPBE. On average rev-vdW-DF2 put the 7 from the gas 0.56 eV (77%) too low, the 5 splittings on the surface 0.29 eV (31%) too low and the 3 recombinations 0.28 eV (22%) too high. In rev-vdW-DF2, 29 differences between them of over 0.2 eV (0.87 on average) were 58% off, and 86% had the right sign. So rev-vdW-DF2 missed our pass mark (0.2 eV and 25%, with differences under 50% off and 85% right in sign). RPBE met it. Trends between faces are barely tested. No measured case had a halogen, a precursor or a large ligand, or was on Mo or a silicide.", "A random 162 steps were searched again on PET-MAD alone, about three times as hard and from another seed. In rev-vdW-DF2 its top was over 0.1 eV lower (about 14% of a typical barrier) in 24, and that much higher in 11. Only 10 of the lower ones were converged saddles that lead to the products, and those were at most 0.5 eV lower.", "As a test of the program alone, VASP made r²SCAN+rVV10 single points on the same structures for 1099 steps of smaller fragments without spin. Its barriers differed from our DFT code's by a mean 0.004 eV (0.6% of their mean size), and by at most 0.03."], "outcome": "The top is a saddle that was converged on DFT's forces, with a negative curvature along its mode. DFT relaxations from its two sides gave the structures before and after it. Those could stop at 0.05 eV/Å, so either may be a shelf and no true minimum.", "top_above_the_reactants_eV": {"rev-vdW-DF2": 1.14, "r²SCAN+rVV10": 1.24, "optB88-vdW": 1.15, "RPBE": 1.26, "range": "0.12 eV, 10% of their mean size (0.10 eV without RPBE)"}, "top_above_the_free_molecule_eV": {"rev-vdW-DF2": -1.58, "r²SCAN+rVV10": -1.76, "optB88-vdW": -1.46, "RPBE": 0.08, "range": "1.84 eV, 151% of their mean size (0.30 eV without RPBE)", "signs": "differ, but only by RPBE's"}, "reaction_energy_eV": {"rev-vdW-DF2": 0.1, "r²SCAN+rVV10": 0.18, "optB88-vdW": 0.15, "RPBE": 0.25, "range": "0.15 eV, 88% of their mean size (0.08 eV without RPBE)", "signs": "agree"}, "rates": {"about": "By transition-state theory, at kT/h over the highest in free energy of the top and the two sides, with no tunnelling, diffusion or count of equivalent paths. Where two fragments meet, a constant is per site, and is to be multiplied by both coverages. The adsorbate's atoms vibrate harmonically on a rigid slab, with imaginary modes and those under 50 cm⁻¹ raised to that, which understates the entropy of what is loosely bound.", "°C": [200, 300, 400], "forward": {"rev-vdW-DF2_zero_point_change_to_the_top_eV": -0.13, "rev-vdW-DF2_prefactor_over_the_top_at_300_°C_per_s": "3.3e+13", "log10_rate_constant_per_s": {"rev-vdW-DF2": [2.7, 4.7, 6.1], "r²SCAN+rVV10": [1.7, 3.8, 5.4], "optB88-vdW": [2.6, 4.6, 6.0], "RPBE": [1.4, 3.6, 5.2], "range": [1.3, 1.1, 0.9], "range_without_RPBE": [1.0, 0.9, 0.7]}}, "backward": {"rev-vdW-DF2_zero_point_change_to_the_top_eV": 0.05, "rev-vdW-DF2_prefactor_over_the_top_at_300_°C_per_s": "8.7e+12", "log10_rate_constant_per_s": {"rev-vdW-DF2": [1.3, 3.3, 4.8], "r²SCAN+rVV10": [1.1, 3.2, 4.7], "optB88-vdW": [1.7, 3.7, 5.1], "RPBE": [1.6, 3.6, 5.0], "range": [0.6, 0.5, 0.4], "range_without_RPBE": [0.6, 0.5, 0.4]}}, "from_the_gas": {"about": "Of an ideal gas that is trapped at every collision, and then either leaves or takes this step, on 15 sites a nm².", "collisions_per_site_and_s_at_10_Pa": [9900.0, 9000.0, 8300.0], "log10_chance_per_collision": {"rev-vdW-DF2": [0.0, 0.0, 0.0], "r²SCAN+rVV10": [0.0, 0.0, 0.0], "optB88-vdW": [0.0, 0.0, 0.0], "RPBE": [-4.7, -4.7, -4.6], "range": [4.7, 4.7, 4.6], "range_without_RPBE": [0.0, 0.0, 0.0]}}}, "in_rev-vdW-DF2": {"apart": {"CpH*": "C to 2 Mo (×2); H to 1 Mo (×2); C to 1 Mo (×2)", "(Cp)*": "C to 1 Mo (×2); C to 2 Mo (×2); H to 1 Mo (×2)", "H*": "H to 4 Mo"}, "along_the_path": {"before": {"eV_against_the_top_on_the_structures_mesh": -0.55, "parting_C7–H8_Å": 1.14, "bonded": "C to 1 Mo (×4); H to 1 Mo"}, "top": {"eV_against_the_top_on_the_structures_mesh": 0.0, "parting_C7–H8_Å": 1.56, "bonded": "C to 1 Mo (×4); C to 2 Mo; H to 1 Mo"}, "after": {"eV_against_the_top_on_the_structures_mesh": -0.97, "parting_C7–H8_Å": 3.42, "bonded": "C to 1 Mo (×4); H to 3 Mo"}}, "at_the_top": {"bonds_to_the_slab_Å": {"C1–Mo(s)": [2.53], "C3–Mo(s)": [2.27], "C5–Mo(s)": [2.29, 2.58], "C7–Mo(s)": [2.33], "H8–Mo(s)": [1.77], "C10–Mo(s)": [2.63]}, "own_bonds_Å": {"C1–C3": 1.47, "C3–C5": 1.5, "C5–C7": 1.49, "C1–C10": 1.38, "C7–C10": 1.49}, "bader_charge_e": -0.8, "bader_charges_e": {"C1": -0.11, "C3": -0.22, "C5": -0.27, "C7": -0.12, "C10": -0.11}, "work_function_eV": {"clean": 4.15, "with_it": 3.7}, "d_band_centre_of_the_bonded_atoms_when_clean_eV": -0.3, "largest_move_of_a_slab_atom_Å": 0.14, "wavenumbers_cm-1": "946i 112 157 176 243 279 330 510 549 651 690 736 766 789 876 889 909 929 993 1005 1067 1073 1176 1194 1239 1319 1451 1753 2705 2963 2965 3097 3112", "structure_Å": "C1 0.00 0.00 2.12; H2 -1.05 0.05 2.40; C3 0.68 -1.23 1.71; H4 0.50 -2.14 2.30; C5 2.12 -0.83 1.56; H6 2.90 -1.54 1.94; C7 2.29 0.58 2.03; H8 3.16 1.67 1.34; H9 2.97 0.75 2.87; C10 0.89 1.05 2.22; H11 0.64 2.05 2.58; Mo(s) -0.10 0.98 -0.21; Mo(s) -0.04 -1.97 -0.31; Mo(s) 2.86 0.90 -0.22; Mo(s) 2.90 -2.00 -0.25"}}, "notes": ["No barrier was sought between the gas and its adsorbed state."], "run_times": ["a search for a fragment's poses with the learned potential PET-MAD (119 atoms): 1,067 s on 16 vCPUs (Intel Xeon).", "a search for a step's saddles with the learned potential PET-MAD (119 atoms): 1,552 s on 16 vCPUs (AMD EPYC).", "rev-vdW-DF2 search for a saddle and its ends in our DFT code, with the learned potential PET-MAD choosing the steps, 2 runs (119 atoms): 753 to 2,222 s each on 16 vCPUs (AMD EPYC, Intel Xeon).", "rev-vdW-DF2 relaxation of a slab in our DFT code (108 atoms): 56 s on 16 vCPUs (AMD EPYC).", "rev-vdW-DF2 single point on a slab in our DFT code, with a search for lower electronic states, 3 runs (108 to 119 atoms): 31 to 1,487 s each on 16 vCPUs (AMD EPYC, Intel Xeon).", "r²SCAN+rVV10 single point on a slab in our DFT code, with a search for lower electronic states, 2 runs (108 to 119 atoms): 227 to 588 s each on 16 vCPUs (AMD EPYC, Intel Xeon).", "optB88-vdW single point on a slab in our DFT code, with a search for lower electronic states, 2 runs (108 to 119 atoms): 95 to 116 s each on 16 vCPUs (Intel Xeon).", "RPBE single point on a slab in our DFT code, with a search for lower electronic states, 2 runs (108 to 119 atoms): 122 s each on 16 vCPUs (Intel Xeon).", "searches for saddles and their ends with a learned potential, and not DFT (119 atoms): 23 s on one shared H100.", "rev-vdW-DF2 force constants of an adsorbate by finite differences in our DFT code, 2 runs (119 atoms): 624 to 1,336 s each on 16 vCPUs (AMD EPYC, Intel Xeon)."]}